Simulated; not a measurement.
{"formula": "KTi5S8", "space_group": "C2/m", "property": "relaxed structure and formation energy", "method": {"name": "r²SCAN", "program": "dft", "known_error": "On compounds other than oxides and halides in our tests, it missed measured formation enthalpies by 0.06 eV per atom and volumes by 1.6% on average. Its competing phases and elements may have used any of our builds. Put on one zero, their energies agreed within 0.13 meV per atom in nine of ten, but about one magnetic run in fifty ended in another state."}, "notes": ["A learned potential took the relaxation's first steps, and DFT finished it. No distortion of lower symmetry was looked for, except any that an order of spins or orbitals brings, so the crystal may be unstable against one.", "The hull is built from a list of measured and predicted phases of these elements, in the same method. Most of those were relaxed by a learned potential and then loosely by DFT, which in a few left the potential's cell as it was.", "In our tests the cohesive energies of 22 transition metals missed by 0.4 eV per atom on average, and a compound carries its elements' errors in proportion.", "The states at the Fermi level are averaged over about 0.1 eV.", "A label such as Ti1 counts that element's sites, in the structure's order.", "The formation energy is relative to bcc K, ω-Ti (lower in r²SCAN than its usual form) and orthorhombic S₈.", "Our list of phases has no other structure of this formula, so none was compared.", "Without a U, r²SCAN can turn an insulating sulfide or selenide with moments into a metal, as r²SCAN did GaV₄S₈ in our tests, though most such metals had no gap in HSE06 either.", "r²SCAN can give a metal moments that are too large, or that the real one lacks, and can choose the wrong order."], "structure": {"cell": {"a": 17.78, "b": 3.46, "c": 8.898, "beta": 104.83}, "sites": [["K", "2a", 0, 0, 0], ["Ti", "2d", 0, 0.5, 0.5], ["Ti", "4i", 0.1636, 0, 0.4916], ["Ti", "4i", 0.2069, 0, 0.8504], ["S", "4i", 0.0761, 0, 0.6623], ["S", "4i", 0.2583, 0, 0.3316], ["S", "4i", 0.3381, 0, 0.0046], ["S", "4i", 0.4122, 0, 0.6727]], "relaxed_in": "r²SCAN", "before_relaxation": {"source": "a calculated one, made by putting other elements into a structure from the Materials Project or the Crystallography Open Database and relaxing it with the learned potential PET-OMat", "space_group": "C2/m", "cell": {"a": 17.948, "b": 3.443, "c": 8.836, "beta": 104.49}, "sites": [["K", "2a", 0, 0, 0], ["Ti", "2d", 0, 0.5, 0.5], ["Ti", "4i", 0.157, 0, 0.4943], ["Ti", "4i", 0.2081, 0, 0.8484], ["S", "4i", 0.0749, 0, 0.6702], ["S", "4i", 0.2584, 0, 0.335], ["S", "4i", 0.3377, 0, 0.0037], ["S", "4i", 0.4123, 0, 0.675]]}}, "values": {"formation_energy_eV_per_atom": -1.658, "energy_above_hull_meV_per_atom": 2, "cohesive_energy_eV_per_atom": 5.08, "band_gap_eV": 0.0, "states_at_fermi_level_per_eV_per_atom": 0.35, "unenhanced_sommerfeld_coefficient_mJ_per_K2_per_mol_of_atoms": 0.82, "density_g_per_cm3": 3.36, "volume_Å3_per_atom": 18.9, "magnetic_order": "antiferromagnetic", "kind_of_order_is_decided_in_this_method": true, "net_moment_μB_per_formula_unit": 0.0, "dimensions_of_bonding": 3, "is_polar": false, "nearest_neighbours_Å": {"Ti–S": 2.38, "K–S": 3.37}, "neighbours": {"K": "10 S (4 at 3.37, 4 at 3.40 and 2 at 3.60 Å) and 2 K at 3.46 Å", "Ti1": "6 S (4 at 2.43 and 2 at 2.46 Å) [TiS₆ octahedron]", "Ti2": "6 S (3 at 2.44, 1 at 2.47 and 2 at 2.51 Å) and 1 Ti at 3.09 Å [TiS₆ octahedron]", "Ti3": "6 S at 2.38 to 2.55 Å and 3 Ti (1 at 3.09 and 2 at 3.22 Å) [TiS₆ octahedron, angles 85 to 96°]", "S1": "4 Ti (2 at 2.43, 1 at 2.44 and 1 at 2.49 Å) and 1 K at 3.60 Å", "S2": "5 Ti (1 at 2.47, 2 at 2.51 and 2 at 2.55 Å)", "S3": "3 Ti (1 at 2.38 and 2 at 2.41 Å) and 2 K at 3.37 Å", "S4": "3 Ti (2 at 2.44 and 1 at 2.46 Å) and 2 K at 3.40 Å"}, "lowest_mixture_of_other_formulas": [{"formula": "KTi2S4", "space_group": "Pmmn", "share_of_atoms": 0.417, "formation_energy_eV_per_atom": -1.649, "structure_is_by_analogy": true}, {"formula": "KTi12S16", "space_group": "P-1", "share_of_atoms": 0.345, "formation_energy_eV_per_atom": -1.688, "structure_is_by_analogy": true}, {"formula": "Ti2S3", "space_group": "Cc", "share_of_atoms": 0.238, "formation_energy_eV_per_atom": -1.641, "structure_is_by_analogy": true}], "energy_above_that_mixture_meV_per_atom": 2}, "notes_on_the_results": {"notes": ["Through its 6 S, Ti1 shares edges with 6 Ti, and corners with 4 Ti (Ti–S–Ti 133°). Through its 6 S, Ti2 shares a face with 1 Ti, edges with 6 Ti, and corners with 4 Ti (Ti–S–Ti 133°). Through its 6 S, Ti3 shares a face with 1 Ti, edges with 4 Ti, and corners with 6 Ti (Ti–S–Ti 133°). That count leaves out K.", "The relaxed crystal is itself among the listed phases, one built by analogy with a form of KTi₅Se₈."]}, "run_times": {"relaxation_and_ground_state": ["The learned potential PET-MAD, first guess at the structure, which DFT may not use (14 atoms): 13 s on 4 vCPUs (AMD EPYC).", "r²SCAN single point (14 atoms, 60 k-points, spin-polarised): 11 s on 4 vCPUs (AMD EPYC).", "r²SCAN single point, 16 runs: from 8 s (14 atoms, 192 k-points, light settings) to 95 s (28 atoms, 96 k-points, spin-polarised, light settings) on 16 vCPUs, summing to 11 min.", "r²SCAN relaxation, 2 runs (spin-polarised): 30 s (14 atoms, 192 k-points, 6 steps) and 2.4 min (28 atoms, 90 k-points, 7 steps) on 16 vCPUs (Intel Xeon).", "r²SCAN single point, 5 runs (spin-polarised, light settings): from 46 s to 4.8 min (both of those: 28 atoms, 96 k-points) on 16 vCPUs (Intel Xeon), summing to 14 min.", "r²SCAN single point with band energies (28 atoms, 225 k-points, bands at 131 k-points, spin-polarised): 2.0 min on 16 vCPUs (Intel Xeon).", "Together these used 7.9 vCPU-hours."]}}